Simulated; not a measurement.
{"formula": "AgBi2CuSe4", "space_group": "Pmn2_1", "property": "band gap", "method": {"name": "HSE06, without phonons or spin–orbit coupling, but for the values that name the coupling", "program": "dft", "known_error": "In our tests on 56 compounds of Tl, Pb or Bi, HSE06 without spin–orbit coupling missed the measured gap by 0.5 eV on average, and was usually too wide."}, "notes": ["HSE06's band edges were sought on its k-mesh, at points where the ground state's bands lie at or near their edges, and where its own levels pointed to a narrower gap. So a place that symmetry doesn't fix is usually taken from those bands, and is only rough.", "The change that spin–orbit coupling makes to the gap is from HSE06 made self-consistent with it.", "In our tests on 16 gaps under 4 eV, HSE06 with the coupling was 0.2 eV narrower than measured on average, and it can be 1 eV narrower in an ionic crystal.", "Coordinates of k are in the reciprocal axes of the conventional cell.", "The remaining notes are on the crystal's structure and ground state.", "The ground state's band edges weren't searched for again with spin–orbit coupling, so its gap with that may be too wide. The ground state's two gaps alone don't show whether spin–orbit coupling has inverted the bands."], "structure": {"cell": {"a": 8.452, "b": 8.398, "c": 6.45}, "sites": [["Ag", "2a", 0, 0.1704, 0], ["Bi", "4b", 0.2418, 0.3193, 0.4655], ["Cu", "2a", 0, 0.8197, 0.4963], ["Se", "2a", 0, 0.0977, 0.3972], ["Se", "2a", 0, 0.8661, 0.8621], ["Se", "4b", 0.2363, 0.6867, 0.3844]], "relaxed_in": "r²SCAN+rVV10", "starting_structure": "a calculated one from the Alexandria database"}, "values": {"band_gap_eV": 1.0, "gap_type": "indirect", "valence_top_at": "near k = (0.3, 0.5, 0)", "conduction_bottom_at": "near k = (0, 0.5, 0.2)", "least_direct_gap_eV": 1.25, "least_direct_gap_at": "zone-boundary point k = (0, 0.5, 0)", "band_gap_with_spin_orbit_eV": 0.7, "least_direct_gap_with_spin_orbit_eV": 0.98}, "ground_state": {"method": "r²SCAN+rVV10", "program": "dft", "energy_above_hull_meV_per_atom": 136, "band_gap_eV": 0.66, "band_gap_with_spin_orbit_eV": 0.44, "magnetic_order": "none"}, "notes_on_the_results": {"notes": ["At their nearest, the two edges' k-points lie 0.30 Å⁻¹ apart."]}, "run_times": {"this_property": ["HSE06 single point with band energies (16 atoms, 54 k-points, bands at 8 k-points): 62 s on 32 vCPUs (Intel Xeon).", "HSE06 single point with band energies, 2 runs (16 atoms): 46 s (12 k-points, bands at 8 k-points) and 68 s (3×3×3 k-mesh, bands at 9 k-points) on 16 vCPUs (Intel Xeon).", "HSE06 single point (16 atoms, 54 k-points): 98 s on 32 vCPUs (Intel Xeon).", "HSE06 single point, 2 runs (16 atoms): 20 s (12 k-points) and 39 s (3×3×3 k-mesh) on 16 vCPUs.", "HSE06+SOC single point with band energies (16 atoms, 3×3×3 k-mesh, bands at 4 k-points): 6.0 min on 32 vCPUs (Intel Xeon).", "Together these used 5.4 vCPU-hours."]}}